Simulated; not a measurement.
{"formula": "C21H14N2O", "space_group": "P2_1", "property": "electric field gradients and quadrupole couplings", "method": {"name": "r²SCAN+rVV10", "program": "dft", "known_error": "In our tests on 74 crystals, 83 quadrupole couplings of various elements lay typically 10% from the measured ones, and within 25% four times in five, though small ones can be far off."}, "notes": ["The gradients are for atoms at rest. Vzz is the tensor's principal value of largest size. A coupling is the size of eQVzz/h, for the isotope's tabulated quadrupole moment Q (Stone, IAEA, INDC(NDS)-0833, 2021). A site's number counts its element's sites in the structure's order.", "Our tests had no ²H, and no ¹⁴N in a molecule. Where water or a CH₃, NH₃ or NH₄ group turns, a measured coupling is an average, and can be far smaller.", "The remaining notes are on the crystal's structure and ground state.", "In a crystal of molecules, the gap in r²SCAN+rVV10 was typically 35 to 45% narrower than by G₀W₀ in our tests."], "values": {"sites": {"C1": {"Vzz_1e21_V_per_m2": 2.62, "asymmetry": 0.2}, "C2": {"Vzz_1e21_V_per_m2": 2.93, "asymmetry": 0.23}, "C3": {"Vzz_1e21_V_per_m2": 2.37, "asymmetry": 0.45}, "C4": {"Vzz_1e21_V_per_m2": 2.74, "asymmetry": 0.3}, "C5": {"Vzz_1e21_V_per_m2": 2.64, "asymmetry": 0.12}, "C6": {"Vzz_1e21_V_per_m2": 1.57, "asymmetry": 0.49}, "C7": {"Vzz_1e21_V_per_m2": 3.1, "asymmetry": 0.14}, "C8": {"Vzz_1e21_V_per_m2": 2.8, "asymmetry": 0.29}, "C9": {"Vzz_1e21_V_per_m2": -2.91, "asymmetry": 0.16}, "C10": {"Vzz_1e21_V_per_m2": 2.89, "asymmetry": 0.16}, "C11": {"Vzz_1e21_V_per_m2": 2.59, "asymmetry": 0.24}, "C12": {"Vzz_1e21_V_per_m2": 1.49, "asymmetry": 0.56}, "C13": {"Vzz_1e21_V_per_m2": 3.05, "asymmetry": 0.16}, "C14": {"Vzz_1e21_V_per_m2": 2.93, "asymmetry": 0.26}, "C15": {"Vzz_1e21_V_per_m2": 2.85, "asymmetry": 0.31}, "C16": {"Vzz_1e21_V_per_m2": 2.67, "asymmetry": 0.14}, "C17": {"Vzz_1e21_V_per_m2": -2.91, "asymmetry": 0.16}, "C18": {"Vzz_1e21_V_per_m2": 2.83, "asymmetry": 0.19}, "C19": {"Vzz_1e21_V_per_m2": 2.99, "asymmetry": 0.21}, "C20": {"Vzz_1e21_V_per_m2": 2.27, "asymmetry": 0.48}, "C21": {"Vzz_1e21_V_per_m2": 2.68, "asymmetry": 0.26}, "H1": {"Vzz_1e21_V_per_m2": 2.89, "asymmetry": 0.07, "isotope": "2H", "quadrupole_coupling_size_MHz": 0.2, "highest_NQR_line_MHz": 0.153}, "H2": {"Vzz_1e21_V_per_m2": 2.86, "asymmetry": 0.07, "isotope": "2H", "quadrupole_coupling_size_MHz": 0.198, "highest_NQR_line_MHz": 0.152}, "H3": {"Vzz_1e21_V_per_m2": 2.9, "asymmetry": 0.07, "isotope": "2H", "quadrupole_coupling_size_MHz": 0.2, "highest_NQR_line_MHz": 0.154}, "H4": {"Vzz_1e21_V_per_m2": 2.89, "asymmetry": 0.06, "isotope": "2H", "quadrupole_coupling_size_MHz": 0.2, "highest_NQR_line_MHz": 0.153}, "H5": {"Vzz_1e21_V_per_m2": 2.83, "asymmetry": 0.09, "isotope": "2H", "quadrupole_coupling_size_MHz": 0.195, "highest_NQR_line_MHz": 0.151}, "H6": {"Vzz_1e21_V_per_m2": 2.86, "asymmetry": 0.06, "isotope": "2H", "quadrupole_coupling_size_MHz": 0.198, "highest_NQR_line_MHz": 0.151}, "H7": {"Vzz_1e21_V_per_m2": 2.86, "asymmetry": 0.06, "isotope": "2H", "quadrupole_coupling_size_MHz": 0.198, "highest_NQR_line_MHz": 0.151}, "H8": {"Vzz_1e21_V_per_m2": 2.83, "asymmetry": 0.08, "isotope": "2H", "quadrupole_coupling_size_MHz": 0.195, "highest_NQR_line_MHz": 0.15}, "H9": {"Vzz_1e21_V_per_m2": 2.87, "asymmetry": 0.07, "isotope": "2H", "quadrupole_coupling_size_MHz": 0.198, "highest_NQR_line_MHz": 0.152}, "H10": {"Vzz_1e21_V_per_m2": 3.12, "asymmetry": 0.18, "isotope": "2H", "quadrupole_coupling_size_MHz": 0.215, "highest_NQR_line_MHz": 0.171}, "H11": {"Vzz_1e21_V_per_m2": 2.9, "asymmetry": 0.2, "isotope": "2H", "quadrupole_coupling_size_MHz": 0.201, "highest_NQR_line_MHz": 0.161}, "H12": {"Vzz_1e21_V_per_m2": 2.85, "asymmetry": 0.07, "isotope": "2H", "quadrupole_coupling_size_MHz": 0.197, "highest_NQR_line_MHz": 0.151}, "H13": {"Vzz_1e21_V_per_m2": 2.86, "asymmetry": 0.05, "isotope": "2H", "quadrupole_coupling_size_MHz": 0.197, "highest_NQR_line_MHz": 0.151}, "H14": {"Vzz_1e21_V_per_m2": 2.89, "asymmetry": 0.09, "isotope": "2H", "quadrupole_coupling_size_MHz": 0.2, "highest_NQR_line_MHz": 0.154}, "O": {"Vzz_1e21_V_per_m2": -13.2, "asymmetry": 0.73, "isotope": "17O", "quadrupole_coupling_size_MHz": 8.17, "highest_NQR_line_MHz": 2.26}, "N1": {"Vzz_1e21_V_per_m2": -8.05, "asymmetry": 0.37, "Vzz_axis": "at 77° to the line to its nearest atom, an H", "isotope": "14N", "quadrupole_coupling_size_MHz": 3.98, "highest_NQR_line_MHz": 3.35}, "N2": {"Vzz_1e21_V_per_m2": -7.64, "asymmetry": 0.48, "Vzz_axis": "at 73° to the line to its nearest atom, an H", "isotope": "14N", "quadrupole_coupling_size_MHz": 3.78, "highest_NQR_line_MHz": 3.28}}}, "structure": {"cell": {"a": 8.965, "b": 6.11, "c": 13.565, "beta": 91.81}, "sites": [["C", "2a", 0.0374, 0.0009, 0.2967], ["C", "2a", 0.0606, 0.6752, 0.4015], ["C", "2a", 0.0868, 0.1929, 0.5763], ["C", "2a", 0.1088, 0.1667, 0.2427], ["C", "2a", 0.1279, 0.8328, 0.3408], ["C", "2a", 0.1201, 0.5, 0.6897], ["C", "2a", 0.1303, 0.4978, 0.009], ["C", "2a", 0.1338, 0.4902, 0.9079], ["C", "2a", 0.1761, 0.3593, 0.6201], ["C", "2a", 0.2039, 0.6663, 0.0621], ["C", "2a", 0.2122, 0.6496, 0.8543], ["C", "2a", 0.2185, 0.6458, 0.7489], ["C", "2a", 0.2599, 0.1612, 0.229], ["C", "2a", 0.2826, 0.8296, 0.324], ["C", "2a", 0.283, 0.8217, 0.0126], ["C", "2a", 0.2911, 0.816, 0.9088], ["C", "2a", 0.3187, 0.7827, 0.7044], ["C", "2a", 0.3475, 0.9888, 0.2682], ["C", "2a", 0.3777, 0.9694, 0.8575], ["C", "2a", 0.3947, 0.9491, 0.7581], ["C", "2a", 0.3888, 0.5681, 0.5607], ["H", "2a", 0.0426, 0.3013, 0.2132], ["H", "2a", 0.0703, 0.3713, 0.0475], ["H", "2a", 0.0773, 0.3584, 0.8686], ["H", "2a", 0.1278, 0.5427, 0.4321], ["H", "2a", 0.1368, 0.0783, 0.5257], ["H", "2a", 0.1991, 0.6731, 0.1419], ["H", "2a", 0.3123, 0.2904, 0.1875], ["H", "2a", 0.3491, 0.7007, 0.3583], ["H", "2a", 0.3415, 0.9513, 0.0526], ["H", "2a", 0.367, 0.2501, 0.5508], ["H", "2a", 0.4142, 0.8823, 0.5745], ["H", "2a", 0.4349, 0.0988, 0.8985], ["H", "2a", 0.4661, 0.9838, 0.2549], ["H", "2a", 0.467, 0.0596, 0.7192], ["O", "2a", 0.4808, 0.5674, 0.4944], ["N", "2a", 0.3246, 0.3769, 0.59], ["N", "2a", 0.3505, 0.761, 0.6038]], "relaxed_in": "r²SCAN+rVV10", "starting_structure": "a measured one from the Crystallography Open Database"}, "ground_state": {"method": "r²SCAN+rVV10", "program": "dft", "energy_above_hull_meV_per_atom": 165, "magnetic_order": "none"}, "notes_on_the_results": {"notes": ["By Löwdin's projections, N1's p orbital along the axis of Vzz holds 1.63 electrons, and the two across it 1.23 each on average; N2's p orbital along the axis of Vzz holds 1.62 electrons, and the two across it 1.24 each on average. These counts move charge from anions to cations, so they compare only between sites with like neighbours, and to about 0.03 electron. In our tests such counts followed large changes of a gradient, but not always those of about 10%.", "The remaining notes are on the crystal's structure and ground state.", "Its volume ends 6% smaller than in the measured structure from which it began. The calculation leaves out thermal and zero-point expansion."]}, "run_times": {"this_property": ["r²SCAN+rVV10 single point with electric field gradients (76 atoms, 48 k-points): 40 s on 16 vCPUs (Intel Xeon).", "r²SCAN+rVV10 single point (76 atoms, 48 k-points): 39 s on 16 vCPUs (AMD EPYC).", "Together these used 21 vCPU-minutes."]}}